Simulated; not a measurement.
{"formula": "Mg2Pd8Se", "space_group": "Immm", "property": "Bader charges", "method": {"name": "r²SCAN, with Bader's analysis of the density", "program": "our DFT code", "known_error": "In our tests on over 100 crystals, our DFT code's and VASP's mean charges of an element differed by 0.01 e in the median, and by about 0.3 e at most, in perchlorates, where our DFT code's match a calculation with all the electrons."}, "notes": ["Sites are numbered by element in the order of the structure's list, and are given only where an element's atoms differ by 0.05 e or more.", "A Bader charge is not an oxidation state: in a salt it's usually smaller, and in an alloy it also counts how the atoms share the space.", "Our own script averages the atoms' charges, and gives any maximum of the density on a bond between two like atoms of a non-metal or metalloid to those atoms.", "Electrons between the atoms, as in an electride, count as an atom's unless the density has a maximum there."], "structure": {"cell": {"a": 4.504, "b": 5.675, "c": 13.592}, "sites": [["Mg", "4i", 0, 0, 0.1884], ["Pd", "4g", 0, 0.2438, 0], ["Pd", "4j", 0.5, 0, 0.3148], ["Pd", "8l", 0, 0.2611, 0.3605], ["Se", "2c", 0.5, 0.5, 0]], "relaxed_in": "r²SCAN", "starting_structure": "a calculated one from the Alexandria database"}, "values": {"mean_charges_e": {"Mg": 1.61, "Pd": -0.39, "Se": -0.07}, "charges_of_unlike_sites_e": {"Pd1": -0.22, "Pd2": -0.48, "Pd3": -0.44}, "mean_basin_volumes_Å3": {"Mg": 5.4, "Pd": 18.5, "Se": 15.1}}, "ground_state": {"method": "r²SCAN", "program": "our DFT code", "energy_above_hull_meV_per_atom": 70, "magnetic_order": "none"}, "run_times": {"this_property": ["Our DFT code, r²SCAN single point with Bader charges (11 atoms, 540 k-points): 43 s on 4 vCPUs (AMD EPYC)."]}}